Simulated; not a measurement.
{"what": "Modifying a surface, as before an etch: NH₂ replaced by Cl, on AlN(0001), with NH₂ on three in four of the top Al atoms and NH₃ on the rest", "coverage": "6 exchanges in the cell, which is 6.0 per nm², or 1/2 for each (1×1) cell of the unreconstructed face", "series": "The coverage changes, through 1, 3, 6 and 9 in the cell.", "method": "Plane-wave PAW DFT in our DFT code, with a smooth cutoff centred on 570 eV, a Γ-centred 2×2 mesh, a dipole correction, and Gaussian smearing of 0.02 eV, extrapolated to zero. Slabs and gases were relaxed in r²SCAN+rVV10. RPBE, rev-vdW-DF2 and HSE06 are single points on the r²SCAN+rVV10 structures and lattice, and of those only rev-vdW-DF2 has dispersion. The cell keeps the untreated lattice, so a modified layer can be strained. Energies have no zero-point, thermal or spin–orbit terms, and none is a barrier. Each slab's energy had a search for lower electronic states, spin-polarised ones included (a lighter one in HSE06). Each gas is the lowest of a few shapes, in each functional's own lowest spin, which needn't be the measured ground state.", "starting_surface": "Al₄₈H₃₆N₆₀, over 100.1 Å². The slab was cut from the bulk crystal, with 4 bilayers, and H on three in four of the back's N atoms, which fills its bands. The lowest 2 bilayers and those H are held. The best arrangements from annealing with the learned potential PET-MAD-S were at most 0.01 eV lower in DFT. The slab is undoped, so the field of the crystal's spontaneous polarisation isn't screened by carriers. Its lowest empty level lies at its back, which narrows its gap and can take an adsorbate's electron.", "search": "Basin hopping with short anneals, on the learned potentials PET-MAD-XS and PET-MAD-S (1.6), which have no spin, tried 8,401 structures, with the added atoms on the surface, in its bonds and beneath it. From the lowest, 200 more were tried on another learned potential. The lowest structures on like materials and with other added elements were also tried here, first on a learned potential. The structure shown was missed by this coverage's own search, and made from the lowest with another element in the added one's place. The surface's own atoms could move, but none was added or lost beyond the exchange, which fixes only the net composition. A structure didn't count if a molecule had come off (but for a hydride that hydrogen bonds hold), if two like added atoms had bonded, if one lay among the held atoms, or if it stood over 6 Å above the starting top. DFT calculated 21 of them and relaxed 21, with PET-MAD-S choosing the optimiser's steps. The lowest in this cell needn't be the real surface's form, nor one that it can reach.", "known_errors": "This surface's values haven't been checked against measurements. On elemental metals, r²SCAN+rVV10 overbound 14 measured adatoms by a mean 12% of their bonds (0.41 eV), and RPBE erred by 5%. Against nine measured enthalpies of reactions among main-group gases, the bare electronic energies were off by a mean 2% (0.16 eV) in r²SCAN+rVV10, 8% in RPBE, 5% in rev-vdW-DF2 and 2% in HSE06. Against four of tungsten's fluorides, which also lack spin–orbit coupling, r²SCAN+rVV10 overbound by a mean 7% (0.9 eV). Removal energies haven't been checked against measurements, and aren't etch rates. They can jump by several eV between coverages, with how well the hole heals. Of about 1,600 whose remaining atoms another calculation also reached, a fifth were over 10% lower with the rest in its lowest known form. RPBE's removal energies can be far below the others'. In one test each on Si, TiN and HfO₂, relaxing the slabs in RPBE at its own volume raised them by 1, 5 and 19% (up to 0.65 eV), which closed under a fifth of that difference. A second search, twice as hard and from another seed, ended over 0.05 eV a cell above or below the first in 3 of 78 plain overlayers, and in 33 of 76 rebuilt layers. Those 33 differed by a median 3% of the mean reaction energy (0.04 eV), and four by over 10%. On the same structures and one k-point, VASP differed from our DFT code by a mean 0.7% in both 173 reaction energies (0.01 eV) and 100 removal energies (0.03 eV). Lower structures can still have been missed. A rebuilt layer's shift of levels depends on the structure that its search ended in, which all the methods share. In 76 such layers a second search moved it by a mean 22% (0.24 eV) in r²SCAN+rVV10, and by up to 2 eV, with a change of sign. It moved 78 plain overlayers' shifts by a mean 4%, and seven of those by 0.05 to 0.5 eV.", "lowest_structure_in_r²SCAN+rVV10": "Back bonds broken in the cell, besides those of the atoms that were exchanged: 3. Added atoms that lie beneath a neighbour: 0. Atoms other than H, N, O, S and halogens that lie over 1.2 Å from the starting places that they best match: 1 Al (up to 5.6 Å; 1 lifted by over 1.5 Å, and at most 2.8). New bonds to the starting surface's terminal groups aren't counted, though those can take part. The starting surface had 2 NH₃ more.", "reaction_energies_eV (negative is downhill)": [{"reaction": "NH₂(surface) + HCl(g) → Cl(surface) + NH₃(g)", "mean_from_the_starting_surface": {"r²SCAN+rVV10": -0.9, "RPBE": -0.93, "rev-vdW-DF2": -0.86, "HSE06": -0.93}, "methods_on_its_sign": "they agree", "mean_from_3_to_6_in_the_cell": {"r²SCAN+rVV10": -0.79, "RPBE": -0.93, "rev-vdW-DF2": -0.75, "HSE06": -0.86}}, {"reaction": "NH₂(surface) + 1/2 Cl₂(g) → Cl(surface) + 1/2 N₂(g) + H₂(g)", "mean_from_the_starting_surface": {"r²SCAN+rVV10": -0.86, "RPBE": -1.03, "rev-vdW-DF2": -0.88, "HSE06": -0.79}, "methods_on_its_sign": "they agree"}], "taking_off_an_atom": {"about": "The energy to take one atom of the surface into the gas, alone or with ligands from within 5 Å. PET-MAD-S ranked up to 12 unlike atoms that have enough within that reach, mostly with only their own and the nearest others, and DFT relaxed what the easiest of those left behind. That had no further search, so each value is an upper bound on its reaction's energy in this cell. A lone atom was taken from a modified site. Bonds and moves are net changes, since a like atom can drop into the hole. Only these products were tried.", "from_this_surface": [{"leaves_as": "AlCl₃(g)", "its_unpaired_electrons_in_r²SCAN+rVV10": 0, "energy_eV": {"r²SCAN+rVV10": 5.39, "RPBE": 3.03, "rev-vdW-DF2": 4.87, "HSE06": 4.47}, "methods_on_the_sign": "they agree", "bonds_cut": {"Al–N": 3, "Al–Cl": 2}, "net_bonds_gained_by_the_rest": {"Al–N": 1}, "its_ligands": "It had 1 of its 3 ligands, and took 2 from other atoms.", "atoms_tried": 8, "largest_move_of_the_rest_Å": 2.72}]}, "the_modified_layer": {"about": "All in r²SCAN+rVV10, as means over each group. For the surface's own atoms, two numbers are the values before and after the modification. Bonds are judged by distance. A back bond joins two of the starting surface's atoms, other than H and terminal groups, and counts as broken once it's 25% longer or another atom has gone into it. ICOHP (more negative for a stronger covalent bond, and not a bond energy) and the bond order ICOBI come from our DFT code's own, still provisional projection, and compare only between bonds of the same elements. Bader's charges are left out where their basins are in doubt. Löwdin's depend on the projection, and show only trends.", "added_atoms": [{"atoms": "6 Cl, bonded to 1 Al", "height_over_those_Å": 2.15, "Bader_charge_e": -0.83, "Löwdin_charge_e": -0.31, "Cl–Al": {"length_Å": 2.161, "range_Å": [2.1, 2.22], "ICOHP_eV": -6.78, "ICOBI": 0.78}}], "lowest_and_highest_added_atom_over_the_starting_top_Å": [-0.31, 2.33], "mean_distance_to_the_nearest_like_added_atom_Å": {"Cl": 3.39}, "the_surface's_atoms": [{"atoms": "5 Al, bonded to 1 Cl of the added atoms", "rise_Å": 0.0, "Bader_charge_e": [2.5, 2.49], "change_of_Löwdin_charge_e": -0.07, "back_bonds_an_atom": {"before": 3.0, "kept": 3.0}, "kept_back_bonds": {"to": "N", "length_Å": [1.893, 1.881], "ICOHP_eV": [-5.62, -5.6], "ICOBI": [0.609, 0.615]}}, {"atoms": "1 lifted Al, bonded to 1 Cl of the added atoms", "rise_Å": 2.77, "Bader_charge_e": [2.5, 2.51], "change_of_Löwdin_charge_e": 0.01, "back_bonds_an_atom": {"before": 3.0, "kept": 0.0, "broken": 3.0}}], "broken_back_bonds_in_the_cell": 3}, "levels_eV": {"about": "The edges are the highest filled and lowest empty levels on the mesh, from the vacuum over the top face. The whole slab's are often states of its untreated back, so the upper half's take only levels with a third or more of their weight above about the starting slab's middle, and can jump by 1 eV or more as a level crosses that share. They are a thin slab's, which may be surface states, and aren't the bulk's ionisation energy or electron affinity.", "edges": {"r²SCAN+rVV10": {"before": {"whole_slab": [-5.17, -2.33], "upper_half": [-5.17, -0.79]}, "after": {"whole_slab": [-6.85, -4.42], "upper_half": [-6.85, -2.53]}}, "HSE06": {"before": {"whole_slab": [-5.81, -2.39], "upper_half": [-5.81, -0.76]}, "after": {"whole_slab": [-7.51, -4.53], "upper_half": [-7.51, "none near the gap"]}}}, "rise_of_the_vacuum_level_over_the_held_atoms'_potential": {"r²SCAN+rVV10": 2.09, "RPBE": 2.04, "rev-vdW-DF2": 2.01, "HSE06": 2.14}}, "other_structures": {"others_that_r²SCAN+rVV10_relaxed_to_within_0.01_to_0.2_eV_a_cell": 7, "some_with_other_sites_or_bonds (which needn't be the next lowest)": [{"r²SCAN+rVV10_energy_above_this_one_eV_a_cell": 0.15, "added_atoms": "6 Cl bonded to 1 Al. Broken bonds of the surface's own: 0."}]}, "structure": {"about": "Relaxed in r²SCAN+rVV10, in Cartesian Å, and without its 81 deepest atoms.", "cell": [[10.752, 0.0, 0.0], [-5.376, 9.311, 0.0], [0.0, 0.0, 31.0]], "added": ["Cl 2.77 1.68 15.84", "Cl 6.99 6.40 13.23", "Cl 4.47 4.51 13.23", "Cl -0.87 4.70 13.23", "Cl 9.87 1.32 13.23", "Cl 2.03 6.43 13.20"], "others": ["Al 2.75 1.67 13.74", "H 6.60 3.64 13.43", "H -1.60 7.47 13.42", "H 2.58 9.06 13.39", "H 8.08 3.02 13.38", "H 0.95 8.96 13.35", "H 5.17 1.98 13.34", "H -3.04 8.62 13.32", "H 2.11 3.97 13.31", "H 0.94 0.11 13.30", "H -0.04 7.31 13.27", "H 0.82 3.01 13.26", "H 7.08 1.16 13.18", "H 4.60 0.41 13.11", "N 1.90 0.16 12.96", "N 7.16 2.95 12.95", "N 1.79 3.07 12.95", "N 7.13 0.13 12.95", "N -0.80 7.89 12.93", "N 4.42 1.43 12.92", "Al 7.18 3.09 11.12", "Al 7.16 6.20 11.09", "Al -0.90 7.76 11.09", "Al 4.50 4.62 11.08", "Al -0.91 4.66 11.08", "Al 1.76 6.23 11.06", "Al 1.84 0.06 11.05", "Al 1.78 3.12 11.04", "Al 4.49 1.55 11.02", "Al 9.83 1.49 11.02", "Al 7.20 0.00 11.01", "H 3.89 7.00 10.78", "H 5.42 7.93 10.77", "N -1.78 3.11 10.48", "N 6.27 4.66 10.48", "N 0.88 4.67 10.47", "N -1.81 6.21 10.47", "N 0.90 1.57 10.46", "N 0.89 7.76 10.45", "N 3.57 3.10 10.45", "N 6.26 1.56 10.44", "N 3.59 0.00 10.43", "N -4.37 7.79 10.43", "N 3.53 6.11 10.43", "N 8.92 0.05 10.42"]}, "run_times": ["r²SCAN+rVV10 relaxation of the starting surface in our DFT code, with other functionals' single points (144 atoms): 1,039 s on 16 vCPUs (Intel Xeon).", "r²SCAN+rVV10 relaxations of a gas in our DFT code, with other functionals' single points, 6 runs (2 to 4 atoms): 29 to 291 s each on 8 vCPUs (AMD EPYC).", "r²SCAN+rVV10 relaxations with the treatment undone, in our DFT code (144 atoms): 428 s on 16 vCPUs (Intel Xeon 6975P-C).", "HSE06 single points in our DFT code, from r²SCAN+rVV10's states (144 atoms): 499 s on 32 vCPUs (Intel Xeon).", "basin hopping on the learned potentials PET-MAD-XS and PET-MAD-S (1.6), 2 runs (132 atoms): 3,773 to 3,804 s each on 16 vCPUs (AMD EPYC).", "random changes to structures, with no calculation: 9 s on 4 vCPUs (AMD EPYC).", "relaxations with a learned potential, and not DFT, 4 runs (132 atoms): 1 to 34 s each on one shared H100.", "r²SCAN+rVV10 relaxations of a coverage's candidates in our DFT code, with other functionals' single points, 2 runs (132 atoms): 622 to 2,297 s each on 16 vCPUs (AMD EPYC, AMD EPYC 9755).", "r²SCAN+rVV10 relaxations of the surfaces that products leave behind, in our DFT code, with other functionals' single points (128 atoms): 680 s on 16 vCPUs (AMD EPYC 9755).", "HSE06 single points in our DFT code, from r²SCAN+rVV10's states (132 atoms): 44 s on one H100."]}